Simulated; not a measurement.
{"material": "amorphous SiO₂/largely crystalline HfO₂ with an oxide layer of 75% Sm and 25% Rb", "family": "dipole layers between amorphous silica and largely crystalline hafnia", "design": {"dopant": "Rb", "codopant": "Sm", "share": 75}, "added_cations_1e14_per_cm2": {"Rb": 1.81, "Sm": 5.44}, "method": "Learned potentials made this structure. NEP89 quenched the two films, and PET-MAD relaxed them, and then, with every mass set to 25 u, melted the middle of the stack at 5000 K, held it at 3200 K for 4.5 ps, cooled it to 1400 K in 9 ps and then to 100 K, and relaxed it. r²SCAN in our DFT code at 500 eV (PAW, Γ point, dipole correction) then relaxed it for up to 12 steps, towards 0.12 eV/Å. Atoms tagged 0 stayed where the potentials put them, and those tagged 2 moved as one body. The undoped stacks' and crystalline oxides' values were calculated beforehand in our DFT code, with the same PAW files. A threshold shift is the vacuum step of a blank, which is the same stack with a layer of HfO₂, less this stack's. The learned potential is poor for open 4f shells, so it melted Y in place of Sm, and only the DFT relaxation tells the two apart. There Sm is trivalent, with its 4f electrons held in the core, so their levels are left out of the gap.", "check_against_measurements": "This method missed its check: for six elements, differences between mean shifts were 0.32 V off, where 0.25 was allowed and predicting no change gives 0.44. That supports a large change's direction, and not its size. The other quantities are unchecked. No measured shift was compared for Rb. No measured shift was compared for Sm.", "limits": "There is no silicon channel, gate metal or fixed charge, and the layer was put at the interface by hand. The potentials have no explicit long-range electrostatics. PET-MAD's energies favour large dipoles more than r²SCAN's do, so it probably exaggerates differences between layers. The slab's free faces can set its gap. The melt's height is fixed by an assumed volume for each oxide, which the added thickness mostly repeats.", "note": "This is one small glass. Its step scatters from glass to glass by 0.6 to 1.2 V, depending on the layer, so only the mean of many is a prediction. A state's shares are as our DFT code divides it among the atoms, and another division would give other shares.", "caution": "Some of these results are doubtful; see the notes after them.", "zero_of_the_shifts": "The blank only adds HfO₂ to HfO₂, which should shift nothing, yet its vacuum step lies 0.26 ± 0.05 V from that of the stack with no layer, for an unknown cause. So the zero of these shifts is unsure by about that much, and those from the blank were mostly more negative than the measured ones.", "threshold_shift_of_all_cells_V": {"mean": -0.799, "standard_error": 0.088, "cells": 126, "mean_from_the_stack_with_no_layer": -0.53}, "r2SCAN": {"vacuum_step_hafnia_less_silica_eV": 0.406, "slab_gap_eV": 3.543, "highest_filled_state_shares": {"O": 0.93, "Si": 0.0, "Hf": 0.05, "Rb": 0.0, "Sm": 0.01}, "lowest_empty_state_shares": {"O": 0.69, "Si": 0.24, "Hf": 0.0, "Rb": 0.06, "Sm": 0.01}, "threshold_shift_V": -2.032, "largest_force_left_eV_per_angstrom": 0.112, "dopants": {"Rb": {"effective_coordination_number": 5.69, "oxygen_bond_angstrom": 3.001, "share_of_its_oxygens_on_Si": 0.69, "share_of_its_oxygens_on_Hf": 0.38}, "Sm": {"effective_coordination_number": 5.43, "oxygen_bond_angstrom": 2.333, "share_of_its_oxygens_on_Si": 0.25, "share_of_its_oxygens_on_Hf": 0.89}}, "Si_O_Si_bridges": 43, "oxygens_on_one_Si": 11, "O_O_bonds": 0}, "structure_from_the_learned_potentials": {"cell_angstrom": [10.5, 10.5, 29.0], "elements": "O Si O O O O O O O O O O O Si Si Si O O Si Si O O O O Si Si O Si Si O Si O Si O O O O Si O Si Si O O O Si O O O O O Si O O O O O O O Si O Si O Si O O Si Si Si Si O O O O Hf O O O Hf O O O Hf O O Hf O O Hf Hf O O Hf O O O O Hf O O O O Hf Hf O Hf O Hf Hf O Hf O O O Hf O O Hf O O Hf O O O Hf Hf O Hf O O O O Hf Hf O O Hf O O O O O Hf O O Rb Sm Rb O O Sm O Sm O Sm O O Sm O Sm O O O", "tags": "100110001110111100110010000011100110110001111101011010011110000111001100121121222111221122211111122121222221211212221121221121112212211221112221111111111111111111", "positions_angstrom": [[7.447, 9.328, 11.328], [8.002, 7.991, 5.905], [7.133, 3.147, 7.276], [8.014, 6.516, 9.328], [1.276, 6.583, 10.772], [8.863, 3.274, 5.368], [6.727, 7.056, 5.518], [1.797, 2.548, 8.355], [9.384, 7.47, 11.652], [4.957, 5.275, 12.806], [5.68, 7.54, 11.906], [3.029, 1.208, 6.441], [9.826, 10.178, 11.936], [5.927, 9.136, 11.796], [9.766, 3.644, 11.542], [7.38, 2.996, 18.838], [7.755, 9.486, 5.243], [6.931, 1.698, 5.019], [4.919, 4.752, 11.276], [4.997, 6.865, 13.252], [6.109, 5.636, 7.651], [7.339, 0.576, 7.379], [10.458, 3.607, 10.046], [2.779, 5.827, 8.257], [5.842, 5.8, 6.064], [6.678, 1.872, 8.146], [9.803, 2.257, 7.824], [6.895, 0.259, 5.821], [4.518, 8.792, 9.315], [0.485, 7.216, 13.542], [0.198, 6.576, 12.088], [10.271, 7.116, 8.036], [10.006, 3.238, 6.505], [1.805, 0.325, 12.464], [8.158, 3.66, 11.39], [5.298, 10.439, 5.823], [5.947, 5.424, 10.24], [6.94, 2.544, 11.23], [10.113, 4.796, 6.951], [2.876, 5.554, 6.657], [8.895, 7.682, 8.694], [7.086, 1.967, 9.684], [7.167, 1.476, 12.362], [4.944, 9.702, 10.585], [8.998, 8.982, 11.233], [10.292, 2.249, 12.291], [8.03, 8.326, 7.49], [3.454, 5.177, 10.672], [1.516, 6.285, 6.072], [3.218, 7.877, 9.701], [0.488, 0.826, 11.745], [4.183, 9.732, 7.988], [5.477, 9.732, 13.229], [0.881, 2.665, 5.856], [4.234, 6.1, 5.933], [9.352, 8.923, 9.623], [8.384, 3.151, 15.035], [6.07, 2.122, 18.258], [2.637, 6.33, 9.866], [3.01, 3.944, 6.463], [10.464, 6.344, 6.612], [6.355, 4.455, 5.249], [4.367, 0.51, 7.026], [10.29, 4.994, 12.244], [0.53, 1.065, 10.071], [6.42, 6.346, 9.059], [2.219, 2.569, 6.775], [7.271, 3.165, 5.663], [0.357, 2.372, 9.107], [5.726, 7.803, 8.953], [9.401, 7.14, 5.606], [5.075, 1.674, 7.929], [7.95, 4.025, 17.53], [9.17, 10.017, 23.553], [3.977, 7.151, 20.362], [8.226, 9.247, 14.232], [5.669, 8.554, 22.16], [0.295, 8.484, 18.368], [2.169, 0.776, 21.973], [2.17, 3.302, 22.161], [7.42, 0.811, 23.929], [9.535, 2.852, 16.67], [1.921, 10.029, 18.028], [3.996, 9.892, 19.876], [7.418, 7.435, 22.449], [3.918, 6.061, 23.921], [3.421, 1.017, 15.165], [4.992, 1.819, 16.327], [2.17, 10.019, 23.554], [3.921, 8.869, 23.981], [9.168, 0.771, 21.97], [5.668, 0.582, 19.734], [7.592, 8.179, 16.503], [0.358, 9.884, 20.099], [6.024, 6.968, 14.514], [0.916, 4.686, 19.422], [2.337, 3.188, 18.984], [3.92, 0.811, 23.924], [2.17, 8.552, 22.162], [5.887, 9.825, 18.109], [5.67, 6.028, 21.968], [2.189, 6.197, 19.838], [3.919, 2.186, 22.454], [9.169, 3.297, 22.165], [5.67, 4.77, 23.55], [7.416, 3.621, 23.98], [3.918, 7.437, 22.451], [9.084, 0.468, 19.815], [7.418, 8.869, 23.976], [6.335, 9.038, 15.267], [7.381, 9.915, 20.113], [0.421, 3.618, 23.98], [7.313, 7.082, 20.27], [5.67, 10.02, 23.553], [9.171, 8.548, 22.162], [0.417, 6.059, 23.93], [7.446, 8.392, 18.529], [7.383, 1.981, 20.324], [9.173, 6.021, 21.969], [2.191, 0.287, 19.96], [2.164, 6.025, 21.971], [3.92, 3.62, 23.979], [9.2, 7.167, 18.358], [9.473, 7.807, 15.02], [0.419, 7.432, 22.455], [5.7, 7.037, 18.229], [5.574, 5.878, 19.828], [2.113, 7.321, 18.197], [0.42, 8.868, 23.981], [7.419, 6.062, 23.921], [4.37, 8.982, 15.824], [2.169, 4.769, 23.553], [7.418, 2.184, 22.455], [0.988, 3.09, 17.161], [10.028, 1.169, 15.764], [0.42, 2.183, 22.454], [5.669, 3.303, 22.159], [3.709, 1.962, 20.283], [3.563, 7.539, 13.488], [0.448, 7.21, 20.315], [5.672, 0.777, 21.972], [9.17, 4.768, 23.553], [0.417, 0.809, 23.925], [9.105, 9.721, 18.262], [2.181, 5.943, 15.494], [9.237, 5.627, 19.765], [1.256, 9.575, 8.23], [5.434, 3.219, 11.298], [8.97, 5.99, 15.312], [7.12, 4.915, 15.566], [3.322, 1.992, 17.657], [8.243, 1.057, 14.182], [8.852, 2.062, 18.48], [4.013, 8.601, 17.986], [0.293, 8.421, 16.324], [3.671, 4.746, 19.336], [3.357, 9.732, 13.813], [0.982, 1.974, 19.971], [1.677, 1.046, 16.437], [5.35, 3.559, 15.717], [7.053, 4.403, 19.723], [6.47, 0.617, 15.505]]}, "structure_after_r2SCAN": {"cell_angstrom": [10.5, 10.5, 29.0], "elements": "O Si O O O O O O O O O O O Si Si Si O O Si Si O O O O Si Si O Si Si O Si O Si O O O O Si O Si Si O O O Si O O O O O Si O O O O O O O Si O Si O Si O O Si Si Si Si O O O O Hf O O O Hf O O O Hf O O Hf O O Hf Hf O O Hf O O O O Hf O O O O Hf Hf O Hf O Hf Hf O Hf O O O Hf O O Hf O O Hf O O O Hf Hf O Hf O O O O Hf Hf O O Hf O O O O O Hf O O Rb Sm Rb O O Sm O Sm O Sm O O Sm O Sm O O O", "tags": "100110001110111100110010000011100110110001111101011010011110000111001100121121222111221122211111122121222221211212221121221121112212211221112221111111111111111111", "positions_angstrom": [[7.44, 9.367, 11.14], [8.002, 7.991, 5.905], [7.133, 3.147, 7.276], [7.999, 6.527, 9.324], [1.211, 6.592, 10.667], [8.863, 3.274, 5.368], [6.727, 7.056, 5.518], [1.797, 2.548, 8.355], [9.33, 7.482, 11.61], [5.032, 5.223, 12.726], [5.796, 7.501, 11.805], [3.029, 1.208, 6.441], [9.776, 10.225, 11.896], [5.98, 9.106, 11.725], [9.684, 3.69, 11.487], [7.508, 2.844, 18.612], [7.755, 9.486, 5.243], [6.931, 1.698, 5.019], [4.876, 4.718, 11.21], [5.071, 6.817, 13.136], [6.109, 5.636, 7.651], [7.339, 0.576, 7.379], [10.407, 3.643, 10.003], [2.779, 5.827, 8.257], [5.842, 5.8, 6.064], [6.678, 1.872, 8.146], [9.803, 2.257, 7.824], [6.895, 0.259, 5.821], [4.5, 8.782, 9.305], [0.571, 7.298, 13.383], [0.171, 6.605, 12.006], [10.271, 7.116, 8.036], [10.006, 3.238, 6.505], [1.749, 0.422, 12.383], [8.075, 3.694, 11.345], [5.298, 10.439, 5.823], [5.894, 5.393, 10.172], [6.869, 2.561, 11.168], [10.113, 4.796, 6.951], [2.876, 5.554, 6.657], [8.895, 7.682, 8.694], [7.121, 1.972, 9.652], [7.043, 1.459, 12.252], [4.902, 9.675, 10.59], [8.987, 9.004, 11.195], [10.194, 2.287, 12.225], [8.03, 8.326, 7.49], [3.4, 5.185, 10.671], [1.516, 6.285, 6.072], [3.193, 7.88, 9.674], [0.42, 0.881, 11.686], [4.183, 9.732, 7.988], [5.567, 9.674, 13.163], [0.881, 2.665, 5.856], [4.234, 6.1, 5.933], [9.402, 8.926, 9.594], [8.406, 3.21, 14.945], [6.216, 1.982, 17.98], [2.607, 6.337, 9.848], [3.01, 3.944, 6.463], [10.464, 6.344, 6.612], [6.355, 4.455, 5.249], [4.367, 0.51, 7.026], [10.237, 5.031, 12.178], [0.479, 1.085, 10.026], [6.407, 6.356, 9.054], [2.219, 2.569, 6.775], [7.271, 3.165, 5.663], [0.345, 2.402, 9.094], [5.71, 7.808, 8.918], [9.401, 7.14, 5.606], [5.075, 1.674, 7.929], [8.208, 4.033, 17.504], [9.288, 9.872, 23.248], [4.085, 7.032, 20.002], [8.228, 9.2, 14.036], [5.788, 8.409, 21.854], [0.452, 8.364, 18.129], [2.288, 0.632, 21.668], [2.289, 3.157, 21.856], [7.538, 0.666, 23.623], [9.67, 2.872, 16.44], [2.1, 9.801, 17.817], [4.182, 9.793, 19.594], [7.537, 7.29, 22.144], [4.036, 5.916, 23.615], [3.543, 1.052, 14.883], [5.041, 1.838, 16.092], [2.288, 9.874, 23.249], [4.039, 8.724, 23.675], [9.286, 0.626, 21.664], [5.866, 0.398, 19.423], [7.739, 8.015, 16.229], [0.505, 9.745, 19.815], [6.054, 6.972, 14.408], [1.04, 4.516, 19.188], [2.452, 3.056, 18.731], [4.038, 0.666, 23.619], [2.288, 8.407, 21.857], [6.082, 9.602, 17.76], [5.789, 5.883, 21.662], [2.285, 6.044, 19.546], [4.038, 2.041, 22.148], [9.288, 3.152, 21.859], [5.788, 4.626, 23.244], [7.535, 3.476, 23.674], [4.036, 7.292, 22.146], [9.261, 0.346, 19.518], [7.537, 8.724, 23.671], [6.387, 9.065, 15.174], [7.533, 9.764, 19.826], [0.539, 3.473, 23.674], [7.415, 6.937, 19.96], [5.789, 9.875, 23.248], [9.29, 8.403, 21.856], [0.535, 5.914, 23.624], [7.623, 8.223, 18.281], [7.548, 1.811, 20.032], [9.291, 5.876, 21.663], [2.356, 0.171, 19.678], [2.282, 5.88, 21.665], [4.038, 3.476, 23.674], [9.356, 7.029, 18.025], [9.503, 7.82, 14.918], [0.537, 7.287, 22.149], [5.921, 6.716, 17.845], [5.662, 5.691, 19.528], [2.151, 7.073, 17.849], [0.538, 8.723, 23.675], [7.537, 5.917, 23.615], [4.379, 8.966, 15.591], [2.288, 4.624, 23.247], [7.537, 2.039, 22.149], [1.158, 3.026, 16.889], [10.097, 1.183, 15.526], [0.538, 2.038, 22.148], [5.788, 3.158, 21.853], [3.781, 1.856, 20.006], [3.608, 7.435, 13.268], [0.584, 7.088, 20.01], [5.79, 0.632, 21.667], [9.288, 4.624, 23.248], [0.536, 0.664, 23.619], [9.24, 9.58, 17.995], [2.117, 5.729, 15.185], [9.326, 5.392, 19.428], [1.23, 9.6, 8.195], [5.338, 3.176, 11.155], [9.197, 5.94, 15.122], [7.172, 5.126, 15.632], [3.427, 1.798, 17.449], [8.306, 1.072, 14.017], [8.962, 1.914, 18.16], [4.097, 8.376, 17.753], [0.426, 8.527, 16.062], [3.79, 4.605, 19.044], [3.35, 9.669, 13.594], [1.052, 1.807, 19.665], [1.745, 0.857, 16.174], [5.402, 3.62, 15.619], [7.028, 4.181, 19.525], [6.523, 0.61, 15.357]]}, "notes_on_the_results": {"known_limit": "Where our DFT code holds a lanthanide's 4f shell in the core, it uses pslibrary's PAW files with an added f projector. That projector was set by agreement with VASP, so a repeat in VASP isn't wholly independent. "}, "run_times": ["melt and quench of 2 cells with the learned potential PET-MAD, 64 runs (162 atoms): 2,104 to 6,999 s each on 4 vCPUs (AMD EPYC, Intel Xeon).", "r²SCAN relaxation in our DFT code, 127 runs (162 atoms): 196 to 1,359 s each on 16 vCPUs (AMD EPYC, Intel Xeon).", "HSE06 single point in our DFT code, 4 runs (162 atoms): 490 to 1,117 s each on 16 vCPUs (AMD EPYC, Intel Xeon)."]}